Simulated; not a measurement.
{"formula": "Bi2Te3", "space_group": "C2/m", "property": "point defect", "of": {"defect": "F on Te's site", "site": ["Te", "4i", 0.4288, 0, 0.1387]}, "method": {"name": "HSE06 supercell at one k-point, with the atoms held where r²SCAN+rVV10 left them after a search in PBEsol, and corrected for its size", "program": "VASP 6.6.1, with our DFT code for the band gap and the permittivities, and pydefect 0.10.1 for the correction", "known_error": "Twenty donors' levels were 0.13 eV from measured ones on average, but the eight deeper than 0.1 eV were 0.3 off and the worst 1.2."}, "notes": ["Only the nearest neighbours are listed, so longer bonds may be left out.", "A shallow level's depth isn't the hybrid's own, since the model takes its mass and permittivity from the study in r²SCAN.", "The remaining notes are on the crystal's structure and ground state.", "Without spin–orbit coupling, the gap in r²SCAN+rVV10 of a compound of Pb, Bi or Po can be far wider than the real one, as it is in PbTe and Bi₂Te₃.", "With spin–orbit coupling a gap in r²SCAN+rVV10 is usually too narrow, so it needn't be nearer the real one than the gap without."], "caution": "Some of these results are doubtful; see the notes after them.", "structure": {"cell": {"a": 15.743, "b": 4.322, "c": 10.221, "beta": 94.42}, "sites": [["Bi", "4i", 0.0225, 0, 0.2891], ["Bi", "4i", 0.2319, 0, 0.6937], ["Te", "4i", 0.1737, 0, 0.1364], ["Te", "4i", 0.3641, 0, 0.5049], ["Te", "4i", 0.4288, 0, 0.1387]], "relaxed_in": "r²SCAN+rVV10", "starting_structure": "a calculated one from the Materials Cloud three-dimensional crystals database, as copied in the data set Massive Atomic Diversity"}, "values": {"host_band_gap_eV": 0.54, "stable_charges": [1, 0], "transition_levels": [{"charges": "+1/0", "above_valence_band_eV": 0.54, "below_conduction_band_eV": 0.0, "kind": "shallow donor"}]}, "ground_state": {"method": "r²SCAN+rVV10", "program": "our DFT code", "energy_above_hull_meV_per_atom": 66, "magnetic_order": "none"}, "notes_on_the_results": {"notes": ["Charges from +1 to −1 were calculated, in a supercell of 50 atoms whose images lie 10.2 Å apart. There, at one mean-value k-point, away from Γ, VASP relaxed ten defect structures with PBEsol, and then, with r²SCAN+rVV10, the best at each charge that the defect held. A relaxation stops, often at its first step in the second functional, once it is predicted to gain under 4 meV more in the first or 8 meV in the second, and that gain is counted. One that runs out of steps may have up to 50 meV left. The size correction (after Kumagai and Oba) uses a static permittivity of 20 to 104 by axis, from our DFT code's perturbation theory with r²SCAN. That functional gives this crystal a direct gap of only 0.52 eV, so the permittivity is a rough one, from a coarse k-mesh that avoids the points of high symmetry. Of three sites it is on the one that is lowest at a charge of +1, by 0.15 and 0.44 eV in PBEsol. Its other charges were started only there, and on another site its levels may differ.", "VASP then ran HSE06 on three of the defect's structures and on the perfect cell, with the atoms held. Those are the states that were stable in r²SCAN or might become so, and the hybrid hasn't tested any other charge. The valence-band top is the perfect cell's highest level, moved by r²SCAN's step from its k-point to the true top, and the gap of 0.5 eV is HSE06's by our DFT code. Spin–orbit coupling is left out, and may narrow that gap by up to about 1 eV.", "As the Fermi level rises through the gap, the defect's charge goes from +1 to 0. (+1/0) is shallow: no deeper state of its electron was found, and a hydrogen-like model with a calculated band mass of 0.15 free-electron masses binds it by under 0.01 eV. No negative state was found to be stable in the gap (though the crossing (+1/−1) lies only 0.20 eV inside the conduction band).", "Counting from the valence-band top, the study from r²SCAN+rVV10's energies, in the same gap, has (+1/0) shallow, under 0.01 eV from the conduction-band bottom by a hydrogen-like model.", "At a charge of +1, it has 2 Bi at 2.35 Å, where Te had 2 Bi at 2.98 Å, and lies 1.2 Å off the site.", "In HSE06 some of the charge is in a band at a charge of 0, so that state is left out.", "These further numbers aren't settled. A state at a charge of 0 isn't counted, since some of the charge is in a band. If it is counted, then by HSE06's own states, at +1, 0 and −1, (+1/0) lies 0.37 eV inside the conduction band. The energy of so spread an electron depends on the cell. At its one k-point, the perfect crystal's lowest empty level lies 0.64 eV above the conduction-band bottom, and the electron gains up to 0.08 eV by exchange with itself.", "The remaining notes are on the crystal's structure and ground state.", "The crystal lies 66 meV per atom above another structure of this formula, a measured one (COD 9012064) in space group R-3m."]}, "run_times": {"this_property": ["Our DFT code, r²SCAN single point, 2 runs (10 atoms): 9 s (36 k-points) and 16 s (120 k-points) on 4 vCPUs (AMD EPYC).", "Our DFT code, r²SCAN single point with band energies, 3 runs (10 atoms, 81 k-points): from 9 s (bands at 47 k-points) to 14 s (bands at 132 k-points) on 16 vCPUs, summing to 35 s.", "Our DFT code, r²SCAN single point with band energies, 2 runs (10 atoms): 14 s (60 k-points, bands at 4 k-points) and 16 s (81 k-points, bands at 20 k-points) on 4 vCPUs (AMD EPYC).", "Our DFT code, HSE06 single point with band energies (10 atoms, 60 k-points, bands at 8 k-points): 5.0 min on 16 vCPUs (Intel Xeon).", "Our DFT code, r²SCAN DFPT permittivity and Born charges with their ground state (10 atoms, 30 k-points): 2.4 min on 16 vCPUs (AMD EPYC).", "Our DFT code, r²SCAN DFPT Γ-point phonons with their ground state (10 atoms, 30 k-points): 7.5 min on 16 vCPUs (AMD EPYC).", "pydefect, finite-size charge corrections, 11 runs: 2 to 3 s each on 4 vCPUs, summing to 26 s.", "Its runs, timed or not, include those on the perfect crystal, and the semilocal search for the defect's structures."]}}